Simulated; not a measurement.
{"formula": "Rb2Tb2PuS6", "space_group": "C2/m", "property": "effective masses", "method": {"name": "r²SCAN+rVV10 without spin–orbit coupling or phonons, as the bare bands' conductivity masses, averaged over each edge's carriers at 300 K", "program": "Our DFT code and BoltzTraP2 26.3.1 (and our DFT code for the ground state's spin–orbit coupling)", "known_error": "We have no test on magnets or on bands as narrow as its electrons', whose masses depend strongly on the functional, and whose real carriers often hop as small polarons."}, "notes": ["A carrier's mass is the harmonic mean over directions.", "The distance to the next band is the least at one k-point, among the states within 0.1 eV of the edge.", "The masses are averaged over magnetic domains.", "Real 4f levels, which are left out, can lie within the gap, and then take the place of a band edge.", "The moments are held in their order, which a real crystal may have lost at 300 K. Another order, even of nearly the same energy, can halve or double a heavy mass.", "Values are capped at 50 mₑ. A heavier mass is only rough, and the interpolation's noise can make it far too light.", "In reality an actinide's 5f bands are much changed by spin–orbit coupling and by correlation, which are left out, so the figures for any edge that is made of them are only a rough guide.", "The remaining notes are on the crystal's structure and ground state.", "Tb is calculated as trivalent, with its 4f electrons held in the core, so their moment and levels are left out. Its PAW file is pslibrary's, regenerated with an added f projector that was set by agreement with VASP.", "A partly filled 5f shell has several states in r²SCAN, and a calculation can end in one that is up to 0.1 eV per atom above the lowest, with another gap and another ranking of the magnetic orders.", "r²SCAN puts the filled 5f levels of plutonium too high and the empty ones too low, so the real gap may be much wider than r²SCAN's.", "r²SCAN+rVV10 can choose the wrong magnetic order, or give one to a crystal that really has none."], "caution": "Some of these results are doubtful; see the notes after them.", "structure": {"cell": {"a": 6.936, "b": 12.046, "c": 8.09, "beta": 107.01}, "sites": [["Rb", "4g", 0, 0.1689, 0], ["Tb", "4h", 0, 0.3337, 0.5], ["Pu", "2c", 0, 0, 0.5], ["S", "4i", 0.2614, 0, 0.311], ["S", "8j", 0.2266, 0.1646, 0.6889]], "relaxed_in": "r²SCAN+rVV10", "starting_structure": "a calculated one from the Alexandria database"}, "values": {"electron_mass_mₑ": 44, "electron_masses_by_direction_mₑ": {"along a": 22, "along b": 49, "normal to the ab plane": "over 50"}, "electron_density_of_states_mass_mₑ": 16, "effective_density_of_conduction_states_at_300_K_per_cm3": 1.6e+21, "distance_to_the_next_conduction_band_of_its_spin_eV": 0.18, "hole_mass_mₑ": 2.1, "hole_masses_by_direction_mₑ": {"along b": 1.4, "along a": 1.7, "normal to the ab plane": 14}, "hole_density_of_states_mass_mₑ": 2.4, "effective_density_of_valence_states_at_300_K_per_cm3": 9.3e+19, "distance_to_the_next_valence_band_of_its_spin_eV": 0.25}, "ground_state": {"method": "r²SCAN+rVV10", "program": "Our DFT code, and our DFT code for spin–orbit coupling", "energy_above_hull_meV_per_atom": 24, "magnetic_order_without_4f_moments": "antiferromagnetic"}, "notes_on_the_results": {"notes": ["Electrons: 22.3 mₑ along a, 49.2 along b and 420 normal to the ab plane, with a harmonic mean of 44.5. Their density-of-states mass, with all bands and valleys, is 16.1 mₑ. At the edge's own wavevector, the next band of its spin lies 0.26 eV higher. Among the states within 0.1 eV of the edge, that vertical distance falls to about 0.18 eV.", "The gap of these bands, 0.89 eV, is well under HSE06's, 2.15, so their edges may be other states than the real ones, or have other shapes.", "The magnetic cell is twice as large as the crystal's primitive cell. That folds the bands, so the next band can be the same one, brought from another wavevector.", "The remaining notes are on the crystal's structure and ground state.", "The ground state's moments on plutonium are the spins alone, without the orbital moments that spin–orbit coupling brings. The real moments on plutonium, and their order, may be quite different, or they may vanish.", "In its magnetic order, a distortion strains the crystal by up to 0.4% and shifts atoms by up to 0.01 Å, which is averaged out in the structure that is given.", "The earlier builds can't add it with PAW files that hold 4f electrons in the core. The runs started from the ground state's moments, but not from its filling of the f orbitals, and may have ended in another. The two runs' gaps are 0.90 eV with the coupling and 0.96 eV without it, and the gap that is given adds that change to the ground state's own. The run with the coupling was started afresh, and also from the state without it. The starts ended within 0.1 meV per atom of each other, and the first is given. The spins' common axis was held where it started, and another may be lower in energy."]}, "run_times": {"this_property": ["Our DFT code, r²SCAN+rVV10 single point with band energies, 6 runs (22 atoms, 90 k-points, spin-polarised): from 77 s (bands at 1 k-point) to 11 min (bands at 320 k-points) on 16 vCPUs (AMD EPYC), summing to 28 min.", "BoltzTraP2, band interpolation and Boltzmann transport (22 atoms, 12 bands, 477 irreducible k-points): 5 s on 4 vCPUs (AMD EPYC).", "Together these used 7.4 vCPU-hours."]}}